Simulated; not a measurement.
{"material": "Cu(111) on TiO₂(101) (rutile structure)", "family": "metal films on oxides and halides", "design": {"metal": "Cu(111)", "substrate": "TiO2(101)"}, "interface": "Cu(111) on TiO₂(101) (rutile structure)", "metal_structure": "fcc", "model": "A clean film on a clean face, at 0 K. It is strained to a common cell with at least six of its atoms to a layer, and never to a smaller one or a multiple of that, even where the two lattices match, so it usually meets the face at many different sites. The work of adhesion is the work to part them, or twice the metal's surface energy if that is less. The contact angle follows from it by the Young–Dupré equation.", "method": "r²SCAN+rVV10 with PAW at 450 eV, in the DFT code. The learned potential PET-MAD searched for the face's reconstruction and the film's placing, and DFT relaxed the lowest that it found, with the ceramic's lower half held and the film's outer layers rigid. There is no dipole correction. Each material's crystal and surface energy, and an insulator's band edges, were calculated once beforehand, and aren't among this design's timed runs.", "check_against_measurements": {"summary": "The work of adhesion was compared with published wetting, mostly read at second hand (Harding 1970, Ogino 1973, Li 1992, Gladkikh 2015, and others). Nearly all is of liquid drops, whose works were divided by 0.78, the median ratio of the liquids' measured tensions to the calculated surface energies. On 46 pairs, changes were 0.73 J/m² off, against 0.84 for predicting none, but changes of substrate alone were no better than predicting none, and Fe, Co and Ni on silica came out about 1 J/m² too low. So the least change is supported only for a change of metal. A single contact angle, fitted to all pairs, does better, at 0.60. Pairs that reacted in the laboratory were left out, though some are allowed here, such as Ti on MgO. The angle was not scored, and the height and the barrier are unchecked. Three pairs that were found later, on Y₂O₃ and BaTiO₃, were missed by 0.4 to 0.6 J/m², and leave those figures nearly as they are. Only 16 of the listed crystals were compared, so the rest are unchecked, as are films of Sb, Bi and compounds.", "properties": {"work of adhesion": {"bar": "missed, with an error in a change of 0.73 J/m² where at most 0.45 was allowed, and 73% of signs right where 80% were needed", "least_change_taken_as_resolved": "0.8 J/m²"}}, "failed": {"a work of adhesion's change between two substrates": "an error in a change of 0.68 J/m², against a bar of 0.45 and 0.60 for predicting no change"}}, "warnings": ["A barrier below about 1 eV may be no barrier at all, since r²SCAN's Fermi level stops near its own conduction edge, which lies up to 0.8 eV below HSE06's.", "There is no Hubbard U, and no spin unless the metal is a magnet, so electrons that pass to the oxide's cations are poorly described."], "work_of_adhesion_J_per_m2": 1.05, "work_to_part_J_per_m2": 1.05, "work_to_part_before_sides_relax_J_per_m2": 1.23, "work_to_part_by_PET_MAD_J_per_m2": 0.75, "contact_angle_degrees": 116, "metal_surface_energy_J_per_m2": 1.85, "ceramic_surface_energy_mean_of_both_faces_J_per_m2": 1.44, "first_layer_above_highest_ceramic_atom_angstrom": 1.9, "first_layer_to_nearest_ceramic_atom": {"Cu–O": {"least_angstrom": 1.97, "mean_angstrom": 2.54}, "Cu–Ti": {"least_angstrom": 2.92, "mean_angstrom": 3.1}}, "area_angstrom2": 99.9, "film_principal_strains": [0.0509, -0.0377], "angle_as_laid_between_film_shortest_in_plane_bond_and_face_shortest_repeat_degrees": 27.9, "k_mesh": [6, 1, 1], "electron_barrier_with_HSE06_edges_eV": 0.48, "ceramic_HSE06_gap_on_its_mesh_eV": 3.39, "barrier_range_over_the_middle_atoms_eV": 0.4, "barrier_definition": "The bulk's HSE06 conduction edge, lined up on the electrostatic potential at the slab's middle atoms, less the slab's r²SCAN+rVV10 Fermi level. The range is the span of those atoms' line-ups. That span is between single sites of a thin, relaxed slab, and isn't the mean's error. In 101 test designs the innermost atoms alone moved the mean by at most about 0.25 eV.", "bulk_HSE06_and_r2SCAN_edges_seconds_on_16_CPUs": 7, "structure_relaxed_by_PET_MAD": {"cell_angstrom": [[0.0, 4.583, 0.0], [-21.807, 0.0, 0.0], [0.0, 0.0, 28.055]], "elements": ["O", "O", "O", "O", "O", "O", "O", "O", "Ti", "Ti", "Ti", "Ti", "Ti", "Ti", "Ti", "Ti", "O", "O", "O", "O", "O", "O", "O", "O", "O", "O", "O", "O", "O", "O", "O", "O", "Ti", "Ti", "Ti", "Ti", "Ti", "Ti", "Ti", "Ti", "O", "O", "O", "O", "O", "O", "O", "O", "O", "O", "O", "O", "O", "O", "O", "O", "Ti", "Ti", "Ti", "Ti", "Ti", "Ti", "Ti", "Ti", "O", "O", "O", "O", "O", "O", "O", "O", "O", "O", "O", "O", "O", "O", "O", "O", "Ti", "Ti", "Ti", "Ti", "Ti", "Ti", "Ti", "Ti", "O", "O", "O", "O", "O", "O", "O", "O", "Cu", "Cu", "Cu", "Cu", "Cu", "Cu", "Cu", "Cu", "Cu", "Cu", "Cu", "Cu", "Cu", "Cu", "Cu", "Cu", "Cu", "Cu", "Cu", "Cu", "Cu", "Cu", "Cu", "Cu", "Cu", "Cu", "Cu", "Cu", "Cu", "Cu", "Cu", "Cu", "Cu", "Cu", "Cu", "Cu", "Cu", "Cu", "Cu", "Cu", "Cu", "Cu", "Cu", "Cu", "Cu", "Cu", "Cu", "Cu", "Cu", "Cu", "Cu", "Cu", "Cu", "Cu", "Cu", "Cu", "Cu", "Cu", "Cu", "Cu", "Cu", "Cu", "Cu", "Cu", "Cu", "Cu", "Cu", "Cu", "Cu", "Cu", "Cu", "Cu"], "positions_angstrom": [[-4.374, 3.26, 5.5], [-9.826, 3.26, 5.5], [-15.277, 3.26, 5.5], [-20.729, 3.26, 5.5], [-1.648, 3.615, 5.5], [-7.1, 3.615, 5.5], [-12.551, 3.615, 5.5], [-18.003, 3.615, 5.5], [-3.099, 4.341, 6.308], [-8.551, 4.341, 6.308], [-14.002, 4.341, 6.308], [-19.454, 4.341, 6.308], [-0.374, 2.534, 6.308], [-5.825, 2.534, 6.308], [-11.277, 2.534, 6.308], [-16.728, 2.534, 6.308], [-2.025, 1.386, 6.947], [-7.477, 1.386, 6.947], [-12.928, 1.386, 6.947], [-18.38, 1.386, 6.947], [-4.751, 0.906, 6.947], [-10.203, 0.906, 6.947], [-15.654, 0.906, 6.947], [-21.106, 0.906, 6.947], [-0.508, 3.21, 7.987], [-5.959, 3.21, 7.987], [-11.411, 3.21, 7.987], [-16.863, 3.21, 7.987], [-3.234, 3.666, 7.987], [-8.685, 3.666, 7.987], [-14.137, 3.666, 7.987], [-19.589, 3.666, 7.987], [-4.836, 0.157, 8.648], [-10.287, 0.157, 8.648], [-15.739, 0.157, 8.648], [-21.191, 0.157, 8.648], [-2.11, 2.135, 8.649], [-7.561, 2.135, 8.649], [-13.013, 2.135, 8.649], [-18.465, 2.135, 8.649], [-3.622, 1.395, 9.462], [-9.074, 1.395, 9.462], [-14.526, 1.395, 9.462], [-19.977, 1.395, 9.462], [-0.896, 0.897, 9.462], [-6.348, 0.897, 9.462], [-11.8, 0.897, 9.462], [-17.251, 0.897, 9.462], [-2.091, 3.176, 10.468], [-7.539, 3.176, 10.457], [-13.001, 3.182, 10.46], [-18.458, 3.184, 10.473], [-4.813, 3.701, 10.457], [-10.268, 3.698, 10.452], [-15.732, 3.694, 10.464], [-21.178, 3.697, 10.47], [-0.897, 4.452, 11.22], [-6.344, 4.455, 11.209], [-11.787, 4.456, 11.214], [-17.239, 4.457, 11.226], [-3.624, 2.422, 11.211], [-9.068, 2.421, 11.206], [-14.514, 2.421, 11.215], [-19.973, 2.424, 11.219], [-5.23, 1.396, 11.926], [-10.671, 1.39, 11.924], [-16.125, 1.381, 11.952], [-21.582, 1.384, 11.963], [-2.505, 0.902, 11.942], [-7.953, 0.898, 11.915], [-13.396, 0.909, 11.933], [-18.853, 0.919, 11.967], [-3.702, 3.183, 12.97], [-9.142, 3.184, 12.957], [-14.604, 3.2, 12.962], [-20.07, 3.205, 12.982], [-0.984, 3.689, 12.982], [-6.422, 3.701, 12.965], [-11.869, 3.688, 12.958], [-17.34, 3.677, 12.975], [-2.665, 0.143, 13.578], [-8.102, 0.149, 13.557], [-13.536, 0.143, 13.57], [-19.007, 0.142, 13.594], [-5.387, 2.148, 13.568], [-10.813, 2.147, 13.568], [-16.266, 2.154, 13.589], [-21.739, 2.151, 13.595], [-1.374, 1.336, 14.447], [-6.832, 1.35, 14.394], [-12.227, 1.321, 14.4], [-17.657, 1.296, 14.458], [-4.114, 0.95, 14.417], [-9.529, 0.959, 14.399], [-14.931, 0.994, 14.42], [-20.412, 0.992, 14.476], [-21.605, 5.783, 16.424], [-20.43, 3.486, 16.458], [-23.972, 5.808, 16.373], [-22.841, 3.507, 16.46], [-26.388, 5.785, 16.37], [-25.252, 3.493, 16.468], [-28.845, 5.793, 16.369], [-27.673, 3.489, 16.473], [-31.323, 5.787, 16.37], [-30.103, 3.497, 16.485], [-33.802, 5.791, 16.373], [-32.538, 3.48, 16.474], [-36.263, 5.784, 16.368], [-34.973, 3.502, 16.481], [-38.685, 5.791, 16.379], [-37.402, 3.482, 16.459], [-41.063, 5.793, 16.398], [-39.823, 3.501, 16.458], [-21.637, 2.634, 18.463], [-20.423, 4.935, 18.472], [-24.061, 2.63, 18.462], [-22.844, 4.941, 18.461], [-26.482, 2.624, 18.45], [-25.256, 4.952, 18.447], [-28.904, 2.633, 18.463], [-27.683, 4.956, 18.444], [-31.327, 2.627, 18.453], [-30.109, 4.964, 18.439], [-33.75, 2.633, 18.461], [-32.545, 4.958, 18.442], [-36.173, 2.625, 18.452], [-34.974, 4.961, 18.441], [-38.594, 2.629, 18.455], [-37.4, 4.95, 18.448], [-41.018, 2.632, 18.464], [-39.816, 4.944, 18.452], [-21.637, 4.079, 20.499], [-20.425, 1.787, 20.499], [-24.06, 4.079, 20.499], [-22.848, 1.787, 20.499], [-26.483, 4.079, 20.499], [-25.271, 1.787, 20.499], [-28.906, 4.079, 20.499], [-27.694, 1.787, 20.499], [-31.329, 4.079, 20.499], [-30.117, 1.787, 20.499], [-33.752, 4.079, 20.499], [-32.54, 1.787, 20.499], [-36.174, 4.079, 20.499], [-34.963, 1.787, 20.499], [-38.597, 4.079, 20.499], [-37.386, 1.787, 20.499], [-41.02, 4.079, 20.499], [-39.809, 1.787, 20.499], [-21.637, 5.607, 22.555], [-20.425, 3.315, 22.555], [-24.06, 5.607, 22.555], [-22.848, 3.315, 22.555], [-26.483, 5.607, 22.555], [-25.271, 3.315, 22.555], [-28.906, 5.607, 22.555], [-27.694, 3.315, 22.555], [-31.329, 5.607, 22.555], [-30.117, 3.315, 22.555], [-33.752, 5.607, 22.555], [-32.54, 3.315, 22.555], [-36.174, 5.607, 22.555], [-34.963, 3.315, 22.555], [-38.598, 5.607, 22.555], [-37.386, 3.315, 22.555], [-41.02, 5.607, 22.555], [-39.809, 3.315, 22.555]]}, "structure_relaxed_by_DFT": {"cell_angstrom": [[0.0, 4.583, 0.0], [-21.807, 0.0, 0.0], [0.0, 0.0, 28.055]], "elements": ["O", "O", "O", "O", "O", "O", "O", "O", "Ti", "Ti", "Ti", "Ti", "Ti", "Ti", "Ti", "Ti", "O", "O", "O", "O", "O", "O", "O", "O", "O", "O", "O", "O", "O", "O", "O", "O", "Ti", "Ti", "Ti", "Ti", "Ti", "Ti", "Ti", "Ti", "O", "O", "O", "O", "O", "O", "O", "O", "O", "O", "O", "O", "O", "O", "O", "O", "Ti", "Ti", "Ti", "Ti", "Ti", "Ti", "Ti", "Ti", "O", "O", "O", "O", "O", "O", "O", "O", "O", "O", "O", "O", "O", "O", "O", "O", "Ti", "Ti", "Ti", "Ti", "Ti", "Ti", "Ti", "Ti", "O", "O", "O", "O", "O", "O", "O", "O", "Cu", "Cu", "Cu", "Cu", "Cu", "Cu", "Cu", "Cu", "Cu", "Cu", "Cu", "Cu", "Cu", "Cu", "Cu", "Cu", "Cu", "Cu", "Cu", "Cu", "Cu", "Cu", "Cu", "Cu", "Cu", "Cu", "Cu", "Cu", "Cu", "Cu", "Cu", "Cu", "Cu", "Cu", "Cu", "Cu", "Cu", "Cu", "Cu", "Cu", "Cu", "Cu", "Cu", "Cu", "Cu", "Cu", "Cu", "Cu", "Cu", "Cu", "Cu", "Cu", "Cu", "Cu", "Cu", "Cu", "Cu", "Cu", "Cu", "Cu", "Cu", "Cu", "Cu", "Cu", "Cu", "Cu", "Cu", "Cu", "Cu", "Cu", "Cu", "Cu"], "positions_angstrom": [[-4.374, 3.26, 5.5], [-9.826, 3.26, 5.5], [-15.277, 3.26, 5.5], [-20.729, 3.26, 5.5], [-1.648, 3.615, 5.5], [-7.1, 3.615, 5.5], [-12.551, 3.615, 5.5], [-18.003, 3.615, 5.5], [-3.099, 4.341, 6.308], [-8.551, 4.341, 6.308], [-14.002, 4.341, 6.308], [-19.454, 4.341, 6.308], [-0.374, 2.534, 6.308], [-5.825, 2.534, 6.308], [-11.277, 2.534, 6.308], [-16.728, 2.534, 6.308], [-2.025, 1.386, 6.947], [-7.477, 1.386, 6.947], [-12.928, 1.386, 6.947], [-18.38, 1.386, 6.947], [-4.751, 0.906, 6.947], [-10.203, 0.906, 6.947], [-15.654, 0.906, 6.947], [-21.106, 0.906, 6.947], [-0.508, 3.21, 7.987], [-5.959, 3.21, 7.987], [-11.411, 3.21, 7.987], [-16.863, 3.21, 7.987], [-3.234, 3.666, 7.987], [-8.685, 3.666, 7.987], [-14.137, 3.666, 7.987], [-19.589, 3.666, 7.987], [-4.836, 0.157, 8.648], [-10.287, 0.157, 8.648], [-15.739, 0.157, 8.648], [-21.191, 0.157, 8.648], [-2.11, 2.135, 8.649], [-7.561, 2.135, 8.649], [-13.013, 2.135, 8.649], [-18.465, 2.135, 8.649], [-3.622, 1.395, 9.462], [-9.074, 1.395, 9.462], [-14.526, 1.395, 9.462], [-19.977, 1.395, 9.462], [-0.896, 0.897, 9.462], [-6.348, 0.897, 9.462], [-11.8, 0.897, 9.462], [-17.251, 0.897, 9.462], [-2.088, 3.172, 10.43], [-7.537, 3.17, 10.421], [-12.995, 3.175, 10.424], [-18.452, 3.178, 10.436], [-4.812, 3.705, 10.424], [-10.266, 3.703, 10.42], [-15.726, 3.699, 10.43], [-21.174, 3.699, 10.436], [-0.915, 4.46, 11.22], [-6.368, 4.466, 11.21], [-11.81, 4.469, 11.215], [-17.258, 4.466, 11.227], [-3.645, 2.412, 11.213], [-9.09, 2.41, 11.209], [-14.532, 2.409, 11.219], [-19.988, 2.416, 11.226], [-5.223, 1.402, 11.905], [-10.665, 1.397, 11.907], [-16.117, 1.388, 11.929], [-21.571, 1.387, 11.944], [-2.496, 0.894, 11.92], [-7.945, 0.891, 11.9], [-13.389, 0.899, 11.915], [-18.846, 0.907, 11.945], [-3.69, 3.185, 12.944], [-9.127, 3.186, 12.929], [-14.591, 3.203, 12.933], [-20.06, 3.206, 12.959], [-0.974, 3.68, 12.956], [-6.408, 3.696, 12.937], [-11.855, 3.682, 12.928], [-17.331, 3.67, 12.947], [-2.676, 0.13, 13.585], [-8.105, 0.13, 13.576], [-13.537, 0.124, 13.589], [-19.013, 0.13, 13.607], [-5.393, 2.165, 13.578], [-10.815, 2.167, 13.584], [-16.269, 2.172, 13.596], [-21.75, 2.167, 13.599], [-1.383, 1.34, 14.406], [-6.841, 1.356, 14.353], [-12.232, 1.327, 14.358], [-17.66, 1.303, 14.414], [-4.127, 0.939, 14.375], [-9.537, 0.95, 14.359], [-14.936, 0.985, 14.38], [-20.42, 0.979, 14.452], [-21.601, 5.778, 16.353], [-20.431, 3.479, 16.381], [-23.973, 5.798, 16.314], [-22.839, 3.495, 16.389], [-26.393, 5.797, 16.305], [-25.254, 3.492, 16.396], [-28.852, 5.786, 16.308], [-27.677, 3.486, 16.4], [-31.326, 5.803, 16.307], [-30.105, 3.497, 16.415], [-33.803, 5.792, 16.311], [-32.538, 3.485, 16.406], [-36.26, 5.798, 16.304], [-34.97, 3.503, 16.407], [-38.683, 5.795, 16.32], [-37.401, 3.482, 16.385], [-41.058, 5.797, 16.34], [-39.824, 3.508, 16.388], [-21.637, 2.625, 18.38], [-20.423, 4.926, 18.391], [-24.061, 2.622, 18.386], [-22.836, 4.934, 18.382], [-26.482, 2.62, 18.375], [-25.247, 4.944, 18.368], [-28.903, 2.625, 18.389], [-27.675, 4.946, 18.365], [-31.326, 2.624, 18.381], [-30.107, 4.956, 18.363], [-33.75, 2.628, 18.387], [-32.548, 4.951, 18.365], [-36.173, 2.622, 18.378], [-34.98, 4.954, 18.364], [-38.594, 2.628, 18.379], [-37.408, 4.941, 18.368], [-41.018, 2.624, 18.384], [-39.82, 4.939, 18.38], [-21.636, 4.076, 20.412], [-20.424, 1.784, 20.412], [-24.059, 4.076, 20.412], [-22.847, 1.784, 20.412], [-26.482, 4.076, 20.412], [-25.27, 1.784, 20.412], [-28.905, 4.076, 20.412], [-27.693, 1.784, 20.412], [-31.328, 4.076, 20.412], [-30.116, 1.784, 20.412], [-33.751, 4.076, 20.412], [-32.539, 1.784, 20.412], [-36.174, 4.076, 20.412], [-34.962, 1.784, 20.412], [-38.596, 4.076, 20.412], [-37.385, 1.784, 20.412], [-41.019, 4.076, 20.412], [-39.808, 1.784, 20.412], [-21.636, 5.604, 22.468], [-20.424, 3.312, 22.468], [-24.059, 5.604, 22.468], [-22.847, 3.312, 22.468], [-26.482, 5.604, 22.468], [-25.27, 3.312, 22.468], [-28.905, 5.604, 22.468], [-27.693, 3.312, 22.468], [-31.328, 5.604, 22.468], [-30.116, 3.312, 22.468], [-33.751, 5.604, 22.468], [-32.539, 3.312, 22.468], [-36.174, 5.604, 22.468], [-34.962, 3.312, 22.468], [-38.596, 5.604, 22.468], [-37.385, 3.312, 22.468], [-41.019, 5.604, 22.468], [-39.808, 3.312, 22.468]]}, "run_times": ["search of a film's placings with PET-MAD (168 atoms): 116 s on 16 vCPUs (AMD EPYC).", "r²SCAN+rVV10 relaxation of a slab, 5 runs (72 to 168 atoms): 33 to 382 s each on 16 vCPUs (AMD EPYC, Intel Xeon).", "r²SCAN+rVV10 levels of a slab (168 atoms): 131 s on 16 vCPUs (AMD EPYC)."]}